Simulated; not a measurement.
{"formula": "SrLaO", "space_group": "C2/m", "property": "a calculation that gave no result", "of": {"calculation": "small strains"}, "method": {"name": "small strains, for the crystal as relaxed in r²SCAN+rVV10", "program": "The DFT code for the ground state"}, "notes": ["The remaining notes are on the crystal's structure and ground state.", "Without a U, r²SCAN+rVV10 can turn an insulating oxide or halide with moments into a metal.", "r²SCAN+rVV10 can give a metal moments that are too large, or that the real one lacks, and can choose the wrong order."], "caution": "The crystal's structure or ground state is in some doubt; see the notes after the results.", "structure": {"cell": {"a": 26.379, "b": 4.157, "c": 8.178, "beta": 92.16}, "sites": [["Sr", "4i", 0.0631, 0, 0.35], ["Sr", "4i", 0.4285, 0, 0.1452], ["La", "4i", 0.2051, 0, 0.1171], ["La", "4i", 0.206, 0, 0.622], ["O", "4i", 0.2515, 0, 0.8754], ["O", "4i", 0.2497, 0, 0.3747]], "relaxed_in": "r²SCAN+rVV10", "starting_structure": "a calculated one from the Alexandria database"}, "ground_state": {"method": "r²SCAN+rVV10", "program": "dft", "energy_above_hull_meV_per_atom": 55, "magnetic_order": "ferrimagnetic", "kind_of_order_is_decided_in_this_method": false}, "notes_on_the_results": {"notes": ["A strained cell's electrons did not reach self-consistency.", "The remaining notes are on the crystal's structure and ground state.", "The magnetic order is undecided, since a rougher run with opposed spins, which are slight within the atomic spheres, ended near or below parallel spins and wasn't followed up."]}, "run_times": {"this_calculation": ["r²SCAN+rVV10 relaxation in a fixed cell for the elastic constants, with its SCF unconverged, 15 runs (12 atoms, 864 k-points, spin-polarised): 9.5 to 37 min each on 16 vCPUs (AMD EPYC), summing to 4.7 h.", "r²SCAN+rVV10 relaxation in a fixed cell for the elastic constants (12 atoms, 864 k-points, spin-polarised, 9 steps): 71 min on 16 vCPUs (AMD EPYC).", "Together these used 94 vCPU-hours."]}}